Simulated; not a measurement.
{"material": "amorphous SiO₂/largely crystalline HfO₂ with an oxide layer of 75% Tl and 25% Lu", "family": "dipole layers between amorphous silica and largely crystalline hafnia", "design": {"dopant": "Tl", "codopant": "Lu", "share": 25}, "added_cations_1e14_per_cm2": {"Lu": 1.81, "Tl": 5.44}, "method": "Learned potentials made this structure. NEP89 quenched the two films, and PET-MAD relaxed them, and then, with every mass set to 25 u, melted the middle of the stack at 5000 K, held it at 3200 K for 4.5 ps, cooled it to 1400 K in 9 ps and then to 100 K, and relaxed it. r²SCAN at 500 eV (PAW, Γ point, dipole correction) then relaxed it for up to 12 steps, towards 0.12 eV/Å. Atoms tagged 0 stayed where the potentials put them, and those tagged 2 moved as one body. The undoped stacks' and crystalline oxides' values were calculated beforehand in the DFT code, with the same PAW files. A threshold shift is the vacuum step of a blank, which is the same stack with a layer of HfO₂, less this stack's.", "check_against_measurements": "This method missed its check: for six elements, differences between mean shifts were 0.32 V off, where 0.25 was allowed and predicting no change gives 0.44. That supports a large change's direction, and not its size. The other quantities are unchecked. No measured shift was compared for Lu. No measured shift was compared for Tl.", "limits": "There is no silicon channel, gate metal or fixed charge, and the layer was put at the interface by hand. The potentials have no explicit long-range electrostatics. PET-MAD's energies favour large dipoles more than r²SCAN's do, so it probably exaggerates differences between layers. The slab's free faces can set its gap. The melt's height is fixed by an assumed volume for each oxide, which the added thickness mostly repeats.", "note": "This is one small glass. Its step scatters from glass to glass by 0.6 to 1.2 V, depending on the layer, so only the mean of many is a prediction. A state's shares are as the DFT code divides it among the atoms, and another division would give other shares.", "zero_of_the_shifts": "The blank only adds HfO₂ to HfO₂, which should shift nothing, yet its vacuum step lies 0.26 ± 0.05 V from that of the stack with no layer, for an unknown cause. So the zero of these shifts is unsure by about that much, and those from the blank were mostly more negative than the measured ones.", "threshold_shift_of_all_cells_V": {"mean": -0.872, "standard_error": 0.071, "cells": 125, "mean_from_the_stack_with_no_layer": -0.607}, "r2SCAN": {"vacuum_step_hafnia_less_silica_eV": -0.84, "slab_gap_eV": 3.343, "highest_filled_state_shares": {"O": 0.6, "Si": 0.01, "Hf": 0.02, "Tl": 0.34, "Lu": 0.02}, "lowest_empty_state_shares": {"O": 0.38, "Si": 0.01, "Hf": 0.11, "Tl": 0.5, "Lu": 0.0}, "threshold_shift_V": -0.25, "largest_force_left_eV_per_angstrom": 0.474, "dopants": {"Lu": {"effective_coordination_number": 4.65, "oxygen_bond_angstrom": 2.151, "share_of_its_oxygens_on_Si": 0.33, "share_of_its_oxygens_on_Hf": 0.67}, "Tl": {"effective_coordination_number": 3.67, "oxygen_bond_angstrom": 2.685, "share_of_its_oxygens_on_Si": 0.35, "share_of_its_oxygens_on_Hf": 0.7}}, "Si_O_Si_bridges": 45, "oxygens_on_one_Si": 6, "O_O_bonds": 0}, "structure_from_the_learned_potentials": {"cell_angstrom": [10.5, 10.5, 29.0], "elements": "O O O Si O O Si Si O O O O O O Si O O Si Si O O O Si O O Si Si Si Si O O O Si Si O O O O O O O O O Si O Si O O O O O O Si Si Si O Si O Si O Si O O Si O Si Si O O O O O O O Hf Hf O O O Hf O O O Hf O Hf Hf O O O O Hf O Hf O O Hf O Hf O Hf O O Hf O Hf O O O O O O Hf O O O O Hf Hf Hf O O O O O Hf O Hf O O O Hf Hf Hf O O Hf O Hf O O O O O Tl Lu O O Lu Tl Tl Tl O O O O Tl Tl", "tags": "01010100010011000111100111110000001010000111001100110011100000001111001121211112211112222111111121111222212212222111221122211112121121122122112111111111111111", "positions_angstrom": [[1.491, 1.993, 8.84], [2.005, 4.562, 9.837], [9.067, 2.102, 5.334], [4.634, 8.848, 11.925], [9.126, 8.83, 7.492], [3.645, 5.002, 12.087], [10.117, 4.784, 8.216], [3.852, 3.66, 6.503], [1.049, 8.034, 7.558], [4.684, 8.465, 10.349], [8.272, 7.332, 5.491], [5.706, 0.946, 8.061], [7.412, 2.059, 9.86], [0.233, 10.182, 8.959], [5.2, 6.271, 7.118], [8.322, 10.027, 5.296], [3.523, 3.583, 8.063], [0.65, 0.982, 9.804], [2.908, 3.536, 12.149], [1.232, 3.707, 12.072], [8.038, 8.264, 11.654], [2.605, 4.09, 5.591], [10.39, 8.672, 8.494], [1.656, 0.514, 10.967], [0.739, 6.193, 11.606], [8.447, 1.932, 11.138], [7.399, 9.683, 11.339], [0.798, 4.749, 10.885], [1.323, 4.971, 5.965], [8.034, 4.657, 5.688], [4.728, 7.453, 6.112], [4.507, 6.543, 8.565], [7.152, 0.854, 8.812], [3.943, 8.838, 6.408], [2.346, 7.554, 9.991], [4.949, 4.838, 6.413], [10.014, 4.691, 9.841], [9.481, 3.463, 7.512], [6.614, 1.457, 5.615], [8.233, 0.871, 7.593], [0.058, 4.29, 5.226], [7.214, 9.988, 9.715], [6.094, 5.353, 13.092], [3.735, 7.839, 9.208], [1.112, 4.947, 7.593], [1.286, 8.006, 5.946], [9.926, 1.8, 10.447], [3.346, 2.711, 10.773], [4.82, 10.1, 5.981], [6.773, 6.34, 7.379], [8.255, 3.14, 12.141], [10.253, 7.775, 9.819], [9.26, 3.594, 5.894], [5.319, 1.043, 6.471], [2.624, 3.137, 9.33], [3.394, 9.742, 12.432], [4.581, 5.867, 13.122], [9.29, 6.03, 7.576], [9.034, 8.709, 5.867], [0.013, 8.662, 5.218], [8.076, 6.075, 6.495], [2.578, 8.879, 5.557], [1.52, 6.485, 5.468], [8.101, 0.973, 5.97], [4.558, 7.463, 12.772], [1.824, 10.153, 12.309], [0.985, 7.608, 10.873], [1.024, 8.728, 12.028], [3.565, 8.89, 7.986], [4.25, 2.17, 6.075], [5.954, 9.733, 12.16], [8.195, 0.499, 11.906], [6.908, 5.221, 23.076], [1.897, 1.409, 16.833], [4.196, 5.458, 23.176], [2.923, 8.647, 19.228], [4.25, 8.977, 17.714], [3.366, 9.352, 21.07], [5.624, 3.49, 15.426], [4.313, 1.556, 23.215], [8.22, 0.107, 23.218], [3.765, 3.344, 17.345], [10.129, 0.141, 16.027], [8.11, 8.816, 19.174], [5.481, 3.765, 19.383], [6.978, 7.149, 22.39], [1.414, 3.414, 21.607], [5.274, 7.171, 23.609], [10.494, 3.339, 23.195], [8.516, 5.453, 14.586], [9.327, 10.352, 18.689], [9.597, 4.729, 16.045], [1.762, 10.403, 19.539], [0.616, 0.094, 17.76], [8.297, 1.229, 20.939], [2.408, 5.443, 17.787], [9.57, 8.929, 23.011], [2.395, 3.739, 19.784], [3.944, 5.079, 19.174], [7.909, 4.81, 17.346], [8.599, 1.819, 19.082], [8.036, 7.907, 23.782], [8.323, 6.031, 21.245], [9.186, 4.958, 22.77], [5.703, 1.805, 21.782], [6.156, 3.744, 17.393], [2.727, 1.965, 22.134], [4.906, 5.246, 21.361], [10.449, 2.163, 18.299], [2.342, 4.871, 22.613], [2.991, 10.348, 23.375], [8.495, 8.862, 21.301], [6.398, 3.727, 21.628], [0.177, 6.478, 16.071], [1.467, 8.642, 17.64], [6.765, 10.255, 19.634], [10.269, 6.618, 23.256], [4.186, 8.785, 22.845], [5.646, 7.49, 17.924], [1.608, 3.366, 17.859], [4.643, 3.506, 23.69], [5.504, 10.366, 23.336], [8.031, 3.146, 22.674], [3.208, 2.931, 13.638], [1.772, 7.052, 19.898], [8.624, 5.5, 19.298], [7.998, 3.655, 19.995], [9.397, 1.65, 22.552], [7.161, 2.022, 17.728], [0.218, 0.201, 23.163], [5.176, 5.623, 17.421], [3.557, 3.938, 15.383], [6.84, 10.466, 21.71], [0.81, 6.697, 17.96], [1.345, 0.391, 13.619], [2.889, 7.199, 23.071], [1.7, 0.069, 21.642], [7.064, 6.902, 19.256], [1.306, 6.676, 21.864], [5.811, 8.62, 21.442], [0.374, 1.708, 21.084], [0.086, 5.004, 21.148], [0.848, 8.645, 21.978], [4.304, 7.062, 19.427], [1.659, 7.815, 14.765], [7.405, 3.851, 13.905], [9.229, 2.962, 15.145], [9.615, 7.288, 18.911], [0.53, 1.745, 15.022], [7.627, 7.637, 14.121], [3.886, 10.476, 15.632], [4.666, 1.083, 19.048], [10.37, 4.79, 18.155], [1.367, 3.784, 15.827], [3.84, 5.713, 14.587], [7.195, 8.648, 17.351], [7.677, 0.159, 15.777], [7.411, 6.21, 10.509]]}, "structure_after_r2SCAN": {"cell_angstrom": [10.5, 10.5, 29.0], "elements": "O O O Si O O Si Si O O O O O O Si O O Si Si O O O Si O O Si Si Si Si O O O Si Si O O O O O O O O O Si O Si O O O O O O Si Si Si O Si O Si O Si O O Si O Si Si O O O O O O O Hf Hf O O O Hf O O O Hf O Hf Hf O O O O Hf O Hf O O Hf O Hf O Hf O O Hf O Hf O O O O O O Hf O O O O Hf Hf Hf O O O O O Hf O Hf O O O Hf Hf Hf O O Hf O Hf O O O O O Tl Lu O O Lu Tl Tl Tl O O O O Tl Tl", "tags": "01010100010011000111100111110000001010000111001100110011100000001111001121211112211112222111111121111222212212222111221122211112121121122122112111111111111111", "positions_angstrom": [[1.491, 1.993, 8.84], [1.998, 4.571, 9.826], [9.067, 2.102, 5.334], [4.751, 8.757, 11.912], [9.126, 8.83, 7.492], [3.596, 5.082, 12.105], [10.117, 4.784, 8.216], [3.852, 3.66, 6.503], [1.049, 8.034, 7.558], [4.736, 8.415, 10.332], [8.272, 7.332, 5.491], [5.706, 0.946, 8.061], [7.474, 2.035, 9.846], [0.246, 10.172, 8.947], [5.2, 6.271, 7.118], [8.322, 10.027, 5.296], [3.523, 3.583, 8.063], [0.732, 0.935, 9.795], [2.918, 3.585, 12.187], [1.245, 3.707, 12.073], [7.981, 8.131, 11.452], [2.605, 4.09, 5.591], [10.39, 8.672, 8.494], [1.817, 0.428, 10.868], [0.728, 6.181, 11.599], [8.529, 1.825, 11.094], [7.423, 9.592, 11.248], [0.797, 4.73, 10.885], [1.323, 4.971, 5.965], [8.034, 4.657, 5.688], [4.728, 7.453, 6.112], [4.507, 6.543, 8.565], [7.152, 0.854, 8.812], [3.943, 8.838, 6.408], [2.364, 7.543, 9.991], [4.949, 4.838, 6.413], [10.016, 4.668, 9.838], [9.481, 3.463, 7.512], [6.614, 1.457, 5.615], [8.233, 0.871, 7.593], [0.058, 4.29, 5.226], [7.191, 9.968, 9.656], [6.11, 5.123, 12.995], [3.746, 7.838, 9.209], [1.112, 4.947, 7.593], [1.286, 8.006, 5.946], [10.035, 1.734, 10.493], [3.355, 2.755, 10.794], [4.82, 10.1, 5.981], [6.773, 6.34, 7.379], [8.31, 3.041, 12.061], [10.259, 7.747, 9.79], [9.26, 3.594, 5.894], [5.319, 1.043, 6.471], [2.626, 3.145, 9.343], [3.454, 9.575, 12.408], [4.669, 5.802, 13.128], [9.29, 6.03, 7.576], [9.034, 8.709, 5.867], [0.013, 8.662, 5.218], [8.076, 6.075, 6.495], [2.578, 8.879, 5.557], [1.52, 6.485, 5.468], [8.101, 0.973, 5.97], [4.806, 7.388, 12.76], [1.922, 10.063, 12.215], [0.984, 7.577, 10.838], [0.999, 8.73, 11.96], [3.565, 8.89, 7.986], [4.25, 2.17, 6.075], [6.016, 9.73, 12.117], [8.297, 0.366, 11.816], [6.814, 4.489, 22.8], [1.74, 0.729, 16.605], [4.101, 4.726, 22.9], [2.931, 7.919, 18.962], [4.283, 8.298, 17.537], [3.293, 8.635, 20.8], [5.608, 3.034, 15.311], [4.218, 0.823, 22.94], [8.125, -0.626, 22.942], [3.615, 2.588, 17.12], [10.108, -0.719, 15.75], [8.046, 8.05, 18.89], [5.402, 3.077, 19.136], [6.883, 6.416, 22.114], [1.319, 2.682, 21.331], [5.18, 6.439, 23.333], [10.399, 2.606, 22.92], [8.538, 4.959, 14.44], [9.273, 9.589, 18.429], [9.599, 4.094, 15.84], [1.696, 9.668, 19.276], [0.558, -0.656, 17.531], [8.202, 0.499, 20.689], [2.43, 4.745, 17.296], [9.476, 8.196, 22.735], [2.246, 3.107, 19.5], [3.834, 4.342, 18.926], [7.888, 4.158, 17.16], [8.508, 1.017, 18.833], [7.942, 7.174, 23.507], [8.228, 5.299, 20.969], [9.092, 4.226, 22.494], [5.609, 1.072, 21.507], [6.255, 3.044, 17.26], [2.632, 1.232, 21.858], [4.812, 4.513, 21.085], [10.314, 1.425, 18.012], [2.247, 4.138, 22.337], [2.896, 9.615, 23.099], [8.401, 8.13, 21.025], [6.303, 2.994, 21.352], [0.132, 5.894, 15.869], [1.464, 7.923, 17.414], [6.74, 9.544, 19.337], [10.175, 5.886, 22.98], [4.091, 8.053, 22.57], [5.575, 6.76, 17.578], [1.505, 2.615, 17.568], [4.549, 2.773, 23.414], [5.409, 9.634, 23.06], [7.936, 2.413, 22.398], [3.3, 3.031, 13.668], [1.824, 6.222, 19.626], [8.635, 4.777, 19.079], [7.907, 2.902, 19.678], [9.303, 0.918, 22.277], [7.083, 1.24, 17.459], [0.124, -0.532, 22.887], [5.041, 4.83, 17.088], [3.74, 3.891, 15.507], [6.745, 9.733, 21.434], [0.791, 5.999, 17.722], [1.511, 0.352, 13.522], [2.795, 6.466, 22.796], [1.605, -0.664, 21.366], [7.007, 6.172, 18.926], [1.211, 5.943, 21.588], [5.716, 7.887, 21.167], [0.276, 0.981, 20.8], [-0.032, 4.273, 20.86], [0.753, 7.912, 21.703], [4.286, 6.308, 19.102], [1.413, 7.62, 14.709], [7.282, 3.483, 13.792], [8.892, 2.352, 14.979], [9.598, 6.592, 18.698], [0.18, 1.137, 14.931], [8.238, 7.22, 13.909], [3.782, 10.855, 15.131], [4.682, 0.24, 18.642], [10.353, 4.124, 17.951], [0.942, 3.109, 15.67], [4.051, 5.69, 14.639], [7.144, 7.904, 17.038], [7.465, -0.535, 15.545], [7.268, 5.971, 10.536]]}, "run_times": ["melt and quench of 2 cells with the learned potential PET-MAD, 64 runs (158 atoms): 1,978 to 5,809 s each on 4 vCPUs (AMD EPYC, Intel Xeon).", "r²SCAN relaxation, 126 runs (158 atoms): 113 to 1,008 s each on 16 vCPUs (AMD EPYC, Intel Xeon).", "HSE06 single point, 3 runs (158 atoms): 393 to 486 s each on 16 vCPUs (AMD EPYC)."]}